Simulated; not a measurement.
{"formula": "AlPuF6", "space_group": "Fm-3m", "property": "band gap", "method": {"name": "HSE06, without phonons or spin–orbit coupling", "program": "dft", "known_error": "We have no test on such magnets, and in our tests on four magnetic dioxides of actinides HSE06 missed the measured gap by 0.3 eV on average."}, "notes": ["HSE06 with spin–orbit coupling isn't set up here for magnets.", "Spin–orbit coupling, which is left out, splits a partly filled f shell, and may change this gap markedly.", "The remaining notes are on the crystal's structure and ground state.", "A partly filled 5f shell has several states in r²SCAN, and a calculation can end in one that is up to 0.1 eV per atom above the lowest, with another gap and another ranking of the magnetic orders.", "r²SCAN puts the filled 5f levels of plutonium too high and the empty ones too low, so the real gap may be much wider than r²SCAN's, as it was by 1.5 to 2 eV in our tests of three dioxides.", "r²SCAN can choose the wrong magnetic order, or give one to a crystal that really has none."], "caution": "Some of these results are doubtful; see the notes after them.", "values": {"band_gap_eV": 4.03, "gap_type": null, "least_direct_gap_eV": null, "band_gap_with_spin_orbit_eV": null}, "structure": {"cell": {"a": 8.198}, "sites": [["Al", "4a", 0, 0, 0], ["Pu", "4b", 0.5, 0.5, 0.5], ["F", "24e", 0.2204, 0, 0]], "relaxed_in": "r²SCAN", "starting_structure": "a calculated one from the Alexandria database"}, "ground_state": {"method": "r²SCAN", "program": "dft", "energy_above_hull_meV_per_atom": 93, "band_gap_eV": 1.32, "magnetic_order": "ferromagnetic", "kind_of_order_is_decided_in_this_method": false}, "notes_on_the_results": {"notes": ["Whether the gap is direct is left open, since the calculated cell, of 16 atoms, is nearly 2 copies of a smaller one, whose bands it folds together.", "HSE06's state is the lower of two that were found with the d or f orbitals filled differently, by 132 meV per atom.", "The remaining notes are on the crystal's structure and ground state.", "The ground state's moments on plutonium are the spins alone, without the orbital moments that spin–orbit coupling brings. The real moments on plutonium, and their order, may be quite different, or they may vanish.", "The magnetic order is undecided, since the lowest states are too close to rank with confidence.", "A distortion to a lower symmetry strains the crystal by up to 0.5% and shifts atoms by up to 0.01 Å, which is averaged out in the structure that is given."]}, "run_times": {"this_property": ["HSE06 single point with band energies, 2 runs (16 atoms, 32 k-points, bands at 1 k-point, spin-polarised): 1.8 to 2.6 min each on 16 vCPUs (Intel Xeon).", "PBEsol+U single point, 2 runs (16 atoms, 8 k-points, spin-polarised): 15 to 17 s each on 4 vCPUs (Intel Xeon).", "PBEsol+U search for the lowest filling of the orbitals (16 atoms, 8 k-points, spin-polarised, light settings): 55 s on 4 vCPUs (Intel Xeon).", "Together these used 76 vCPU-minutes."]}}